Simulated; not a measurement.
{"formula": "Ni3Te4Se2", "space_group": "C2/m", "property": "optical response and colour of a metal", "method": {"name": "r²SCAN", "program": "dft", "known_error": "In our tests on 21 metals, its reflectance near 633 nm missed the measured one by 4 percentage points in the median, but by 19 to 28 in copper, TiN and AuAl₂, and in an earlier test by 38 in VN."}, "notes": ["The spectrum is that of independent particles, without local fields or spin–orbit coupling. The free electrons' damping isn't calculated, but taken as 0.1 eV. The transitions between bands are smeared by 0.1 eV, and their lifetimes, which would smooth peaks and dips, are left out.", "A reflectance is a flat surface's at normal incidence, and the colour is that of its mirror reflection in daylight. They and ε are means over polarisations. The film is free-standing and has that mean ε, and the sunlight is AM1.5G. The sphere is far smaller than the wavelength, and a value for a range is a mean over photon energy.", "The lowest plasmon is taken as the first energy at which ε₁ rises through zero with an ε₂ under 2, or under 5 if that zero is sharp. The strongest peak of energy loss can lie far higher. Over 8 eV ε₁ often grazes zero, so the plasmon can be many eV wide, and another zero could have counted. Its energy hasn't been tested against measurement."], "values": {"unscreened_plasma_energy_of_free_electrons_eV": 3.78, "least_unscreened_plasma_energy_over_polarisations_eV": 3.15, "polarisation_of_plasmon_and_onset": "in the direction in which the crystal conducts best", "lowest_plasmon_eV": 18.94, "interband_onset_eV": null, "reflectance_percent": {"450 nm": 55, "550 nm": 62, "633 nm": 65, "650 nm": 65}, "permittivity_at_633_nm": {"ε1": -9.2, "ε2": 24}, "interband_ε2": {"0.5 eV": 70, "0.75 eV": 45, "1 eV": 38, "1.25 eV": 29, "1.5 eV": 31, "2 eV": 22, "3 eV": 12, "5 eV": 4.7}, "plasmonic_quality_−ε1/ε2_at_633_nm": 0.39, "colour_CIELAB": {"L*": 83, "a*": 0, "b*": 6, "C*": 6}, "sunlight_absorbed_by_an_opaque_piece_percent": 37, "daylight_through_a_10_nm_film_percent": 23, "width_of_hyperbolic_range_eV": 0.0, "absorption_of_a_small_sphere_in_water_um2_per_um3": {"400 to 700 nm": 17, "700 to 1350 nm": 4.3}, "mean_interband_ε2_from_800_to_2500_nm": 40}, "structure": {"cell": {"a": 19.159, "b": 3.792, "c": 5.233, "beta": 92.91}, "sites": [["Ni", "2a", 0, 0, 0], ["Ni", "4i", 0.3401, 0, 0.5278], ["Te", "4i", 0.2188, 0, 0.7356], ["Te", "4i", 0.453, 0, 0.2777], ["Se", "4i", 0.117, 0, 0.2132]], "relaxed_in": "r²SCAN", "starting_structure": "a calculated one from the Open Quantum Materials Database"}, "ground_state": {"method": "r²SCAN", "program": "dft", "energy_above_hull_meV_per_atom": 27, "magnetic_order": "none"}, "notes_on_the_results": {"notes": ["The free electrons' plasma energy is 3.78 eV (4.3 at 35° from c, 3.8 along b and 3.1 at 38° from a). The plasmon is given for light polarised in the direction in which the crystal conducts best. That polarisation's ε₁ first rises through zero at 6.43 eV, but with an ε₂ of 3.1 that is too damped to count as a plasmon. With such a loss a zero counts only if its width is under a fifth of its energy, and this one's width is 2.41 eV. The lowest zero that is sharp, or has little loss, is the plasmon at 18.94 eV.", "For light polarised in the direction in which the crystal conducts best, the ε₂ of the transitions between bands is already over 1 at 0.3 eV, the lowest energy that is looked at, so no onset is given. A clear window, in which it stays under 1 just above the plasmon, is looked for only where the plasmon lies under 5 eV.", "At 633 nm, depending on the polarisation, the reflectance runs from 62 to 69%, a contrast of 7 points.", "The absorption of a small sphere of it in water has no strong, clear peak between 0.5 and 5 eV, but rises to 83 μm² per μm³ by 5 eV. The sphere's plasmon needs ε₁ near −3.5 and a small ε₂.", "From 4.91 eV to 8 eV, the highest that is looked at, ε₁ is negative for one polarisation and positive for another, and that is the widest of several such stretches. But to count as hyperbolic it has to be larger in size than ε₂ in both, and no such range is 0.05 eV wide. Within that stretch it comes nearest at 5.78 eV, where ε is −1.9 + 3.1i along c and 2.3 + 3.8i along b."]}, "run_times": {"this_property": ["r²SCAN single point with independent-particle optics (9 atoms, 336 k-points, 168-point k-mesh for the optics, 147 bands, k·p interpolation between the k-points): 2.2 min on 4 vCPUs (AMD EPYC)."]}}